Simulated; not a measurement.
{"series": "Ions by the loss of Cl from ReOₙCl3, in the gas", "what_changes": "the number of O ligands, n", "about": "These values are gathered from the members' own records, and the series may have further members that aren't given here. A pair of members is compared in the methods that have both. The methods disagree on it if two put it in opposite orders, each by more than any stated margin, and it's otherwise too close to tell if one is within that margin. Signs are counted likewise. A percentage is null where the mean size is within the margin. Agreement between methods doesn't show that they're right.", "quantities": [{"quantity": "the threshold at 0 K of dissociative attachment, with the electron on what is lost, in eV", "methods_and_checks": ["A threshold is the least energy that an electron has to bring for the parts at rest, with no barrier or resonance calculated, and a negative one means that the step gives out energy. Single points in PySCF, in a triple-zeta basis with diffuse functions (quadruple zeta for CCSD(T)), on ωB97X-D3(BJ) structures, with a shared spin–orbit shift and, unless the value is vertical, zero-point energy. A member may never have been made. Each ion has the lowest form that any start reached. Other isomers weren't searched for, and may lie lower. Thresholds of attachment aren't checked against measurements."], "members": [{"member": "e⁻ + ReCl3 → ReCl2 + Cl⁻", "ωB97M-V": -0.26, "PBE0-D3(BJ)": -0.19, "r²SCAN-D4": -0.08, "B2GP-PLYP-D3(BJ)": -0.17, "CCSD(T)": -0.38}, {"member": "e⁻ + ReOCl3 → ReOCl2 + Cl⁻", "ωB97M-V": -0.56, "PBE0-D3(BJ)": -0.3, "r²SCAN-D4": -0.24, "B2GP-PLYP-D3(BJ)": -0.4, "CCSD(T)": -0.55}, {"member": "e⁻ + ReO2Cl3 → ReO2Cl2 + Cl⁻", "ωB97M-V": -1.79, "PBE0-D3(BJ)": -1.55, "r²SCAN-D4": -1.37, "B2GP-PLYP-D3(BJ)": -1.35, "CCSD(T)": -1.54}], "agreement": {"margin": 0.05, "all methods": {"on_each_member's_sign": {"agree": 3, "disagree": 0}, "on_each_pair's_order": {"agree": 3, "disagree": 0}}, "PBE0-D3(BJ) against ωB97M-V": {"on_each_member's_sign": {"agree": 3, "disagree": 0}, "on_each_pair's_order": {"agree": 3, "disagree": 0}, "mean_difference": 0.19, "mean_absolute_difference_as_percent_of_the_mean_size": 21.8, "mean_absolute_difference_in_changes_between_members_as_percent_of_their_mean_size": 12.4}, "r²SCAN-D4 against ωB97M-V": {"on_each_member's_sign": {"agree": 3, "disagree": 0}, "on_each_pair's_order": {"agree": 3, "disagree": 0}, "mean_difference": 0.307, "mean_absolute_difference_as_percent_of_the_mean_size": 35.2, "mean_absolute_difference_in_changes_between_members_as_percent_of_their_mean_size": 15.7}, "B2GP-PLYP-D3(BJ) against ωB97M-V": {"on_each_member's_sign": {"agree": 3, "disagree": 0}, "on_each_pair's_order": {"agree": 3, "disagree": 0}, "mean_difference": 0.23, "mean_absolute_difference_as_percent_of_the_mean_size": 26.4, "mean_absolute_difference_in_changes_between_members_as_percent_of_their_mean_size": 22.9}, "CCSD(T) against ωB97M-V": {"on_each_member's_sign": {"agree": 3, "disagree": 0}, "on_each_pair's_order": {"agree": 3, "disagree": 0}, "mean_difference": 0.0467, "mean_absolute_difference_as_percent_of_the_mean_size": 14.6, "mean_absolute_difference_in_changes_between_members_as_percent_of_their_mean_size": 24.2}}}, {"quantity": "the threshold at 0 K of dissociative ionisation, in eV", "methods_and_checks": ["A threshold is the least energy that an electron has to bring for the parts at rest, with no barrier or resonance calculated, and a negative one means that the step gives out energy. Single points in PySCF, in a triple-zeta basis with diffuse functions (quadruple zeta for CCSD(T)), on ωB97X-D3(BJ) structures, with a shared spin–orbit shift and, unless the value is vertical, zero-point energy. A member may never have been made. Each ion has the lowest form that any start reached. Other isomers weren't searched for, and may lie lower. The check that follows covers only the members that are marked as within it. On 16 measured thresholds of dissociative ionisation (of halomethanes, three hydrides and three carbonyls), ωB97M-V is off by a mean of 0.25 eV (2.1%), which passes the limit of 3% that was set beforehand, as do its trends."], "members": [{"member": "e⁻ + ReCl3 → ReCl2⁺ + Cl + 2 e⁻", "ωB97M-V": 12.2, "PBE0-D3(BJ)": 12.15, "r²SCAN-D4": 12.17, "B2GP-PLYP-D3(BJ)": 12.14, "CCSD(T)": 12.13}, {"member": "e⁻ + ReOCl3 → ReOCl2⁺ + Cl + 2 e⁻", "note": "The methods disagree on the spin of ReOCl2⁺: the singlet is lower in B2GP-PLYP-D3(BJ), by up to 0.06 eV. The relaxed ReOCl2⁺ is taken as the triplet in every method.", "ωB97M-V": 12.2, "PBE0-D3(BJ)": 12.17, "r²SCAN-D4": 12.17, "B2GP-PLYP-D3(BJ)": 12.21, "CCSD(T)": 12.07}, {"member": "e⁻ + ReO2Cl3 → ReO2Cl2⁺ + Cl + 2 e⁻", "ωB97M-V": 10.82, "PBE0-D3(BJ)": 10.81, "r²SCAN-D4": 10.82, "B2GP-PLYP-D3(BJ)": 10.73, "CCSD(T)": 10.78}], "agreement": {"margin": 0.05, "all methods": {"on_each_member's_sign": {"agree": 3, "disagree": 0}, "on_each_pair's_order": {"agree": 2, "disagree": 1}}, "PBE0-D3(BJ) against ωB97M-V": {"on_each_member's_sign": {"agree": 3, "disagree": 0}, "on_each_pair's_order": {"agree": 2, "disagree": 0, "too_close_to_tell": 1}, "mean_difference": -0.03, "mean_absolute_difference_as_percent_of_the_mean_size": 0.3, "mean_absolute_difference_in_changes_between_members_as_percent_of_their_mean_size": 2.9}, "r²SCAN-D4 against ωB97M-V": {"on_each_member's_sign": {"agree": 3, "disagree": 0}, "on_each_pair's_order": {"agree": 2, "disagree": 0, "too_close_to_tell": 1}, "mean_difference": -0.02, "mean_absolute_difference_as_percent_of_the_mean_size": 0.2, "mean_absolute_difference_in_changes_between_members_as_percent_of_their_mean_size": 2.2}, "B2GP-PLYP-D3(BJ) against ωB97M-V": {"on_each_member's_sign": {"agree": 3, "disagree": 0}, "on_each_pair's_order": {"agree": 2, "disagree": 0, "too_close_to_tell": 1}, "mean_difference": -0.0467, "mean_absolute_difference_as_percent_of_the_mean_size": 0.5, "mean_absolute_difference_in_changes_between_members_as_percent_of_their_mean_size": 7.2}, "CCSD(T) against ωB97M-V": {"on_each_member's_sign": {"agree": 3, "disagree": 0}, "on_each_pair's_order": {"agree": 2, "disagree": 0, "too_close_to_tell": 1}, "mean_difference": -0.08, "mean_absolute_difference_as_percent_of_the_mean_size": 0.7, "mean_absolute_difference_in_changes_between_members_as_percent_of_their_mean_size": 6.5}}}, {"quantity": "the threshold at 0 K of dissociative attachment, with the electron on what remains, in eV", "methods_and_checks": ["A threshold is the least energy that an electron has to bring for the parts at rest, with no barrier or resonance calculated, and a negative one means that the step gives out energy. Single points in PySCF, in a triple-zeta basis with diffuse functions (quadruple zeta for CCSD(T)), on ωB97X-D3(BJ) structures, with a shared spin–orbit shift and, unless the value is vertical, zero-point energy. A member may never have been made. Each ion has the lowest form that any start reached. Other isomers weren't searched for, and may lie lower. Thresholds of attachment aren't checked against measurements."], "members": [{"member": "e⁻ + ReCl3 → ReCl2⁻ + Cl", "ωB97M-V": 0.89, "PBE0-D3(BJ)": 1.29, "r²SCAN-D4": 1.56, "B2GP-PLYP-D3(BJ)": 1.03, "CCSD(T)": 0.9}, {"member": "e⁻ + ReOCl3 → ReOCl2⁻ + Cl", "ωB97M-V": 1.05, "PBE0-D3(BJ)": 1.37, "r²SCAN-D4": 1.61, "B2GP-PLYP-D3(BJ)": 1.2, "CCSD(T)": 0.95}, {"member": "e⁻ + ReO2Cl3 → ReO2Cl2⁻ + Cl", "ωB97M-V": -1.24, "PBE0-D3(BJ)": -0.79, "r²SCAN-D4": -0.36, "B2GP-PLYP-D3(BJ)": -0.59, "CCSD(T)": -0.93}], "agreement": {"margin": 0.05, "all methods": {"on_each_member's_sign": {"agree": 3, "disagree": 0}, "on_each_pair's_order": {"agree": 2, "disagree": 0, "too_close_to_tell": 1}}, "PBE0-D3(BJ) against ωB97M-V": {"on_each_member's_sign": {"agree": 3, "disagree": 0}, "on_each_pair's_order": {"agree": 3, "disagree": 0}, "mean_difference": 0.39, "mean_absolute_difference_as_percent_of_the_mean_size": 36.8, "mean_absolute_difference_in_changes_between_members_as_percent_of_their_mean_size": 5.7}, "r²SCAN-D4 against ωB97M-V": {"on_each_member's_sign": {"agree": 3, "disagree": 0}, "on_each_pair's_order": {"agree": 2, "disagree": 0, "too_close_to_tell": 1}, "mean_difference": 0.703, "mean_absolute_difference_as_percent_of_the_mean_size": 66.4, "mean_absolute_difference_in_changes_between_members_as_percent_of_their_mean_size": 14.0}, "B2GP-PLYP-D3(BJ) against ωB97M-V": {"on_each_member's_sign": {"agree": 3, "disagree": 0}, "on_each_pair's_order": {"agree": 3, "disagree": 0}, "mean_difference": 0.313, "mean_absolute_difference_as_percent_of_the_mean_size": 29.6, "mean_absolute_difference_in_changes_between_members_as_percent_of_their_mean_size": 22.3}, "CCSD(T) against ωB97M-V": {"on_each_member's_sign": {"agree": 3, "disagree": 0}, "on_each_pair's_order": {"agree": 2, "disagree": 0, "too_close_to_tell": 1}, "mean_difference": 0.0733, "mean_absolute_difference_as_percent_of_the_mean_size": 13.2, "mean_absolute_difference_in_changes_between_members_as_percent_of_their_mean_size": 17.9}}}]}